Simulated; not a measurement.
{"formula": "LaYRhIr", "space_group": "F-43m", "property": "Mössbauer parameters", "of": {"nucleus": "193Ir"}, "method": {"name": "r²SCAN", "program": "dft", "known_error": "In our tests its isomer shifts missed 7 measured ones by 0.12 mm/s on average, of a range of 2.5, but none was in an alloy."}, "notes": ["The parameters are for atoms at rest. They are calculated with harder PAW data than usual. Velocities are for the γ ray of 73 keV.", "The isomer shift is against Ir metal, from the density at the nucleus by a straight line that is fitted to the measured shifts of 7 sites. So few sites make the known error itself unsure, and five of them are complex ions, which we calculated in salts of our own choice.", "The values leave out spin–orbit coupling."], "values": {"sites": {"Ir": {"isomer_shift_mm_per_s": 2.19, "quadrupole_splitting_mm_per_s": 0}}}, "structure": {"cell": {"a": 7.004}, "sites": [["La", "4a", 0, 0, 0], ["Y", "4b", 0.5, 0.5, 0.5], ["Rh", "4c", 0.25, 0.25, 0.25], ["Ir", "4d", 0.75, 0.75, 0.75]], "relaxed_in": "r²SCAN", "starting_structure": "a calculated one from the Alexandria database"}, "ground_state": {"method": "r²SCAN", "program": "dft", "energy_above_hull_meV_per_atom": 113, "magnetic_order": "none"}, "notes_on_the_results": {"notes": ["By Löwdin's projections, Ir's d orbitals hold 8.12 electrons. These counts move charge from anions to cations, so they compare only between sites with like neighbours, and to about 0.03 electron."]}, "run_times": {"this_property": ["r²SCAN single point with electric field gradients, 2 runs (4 atoms, 800 eV cutoff): 69 s (17×17×17 k-mesh) and 78 s (23×23×23 k-mesh) on 4 vCPUs.", "r²SCAN single point (4 atoms, 14×14×14 k-mesh): 10 s on 4 vCPUs (AMD EPYC).", "Together these used 10 vCPU-minutes."]}}